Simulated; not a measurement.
{"formula": "BeSO4", "space_group": "I-4", "property": "relaxed structure and ground state", "method": {"name": "AM05", "program": "VASP 6.6.1", "in_general": "The crystal is relaxed with density functional theory in VASP, a plane-wave PAW code, using AM05, a GGA functional, with spin. DFT starts from a learned potential's guess (PET-MAD or PET-OMat) where that lies near the starting structure, and from the starting structure too where the guess goes far. A few collinear magnetic orders are tried wherever a moment survives, and the relaxation keeps the starting symmetry unless such an order lowers it. All this is at 0 K, for perfectly ordered crystals, without zero-point energy, spin–orbit coupling, a Hubbard U or long-range dispersion forces. VASP gives the energies, forces and stresses, and our own optimiser moves the atoms and the cell, with the stress corrected for the finite cutoff."}, "values": {"volume_Å3_per_atom": 12.26, "density_g_per_cm3": 2.37, "band_gap_eV": 7.12, "least_direct_gap_eV": 7.21, "magnetic_order": "none"}, "structure": {"cell": {"a": 4.601, "c": 6.949}, "sites": [["Be", "2a", 0, 0, 0], ["S", "2c", 0, 0.5, 0.25], ["O", "8g", 0.1255, 0.266, 0.1301]], "relaxed_in": "AM05", "starting_structure": "a measured one from the Crystallography Open Database", "before_relaxation": {"space_group": "I-4", "cell": {"a": 4.49, "c": 6.9}, "sites": [["Be", "2a", 0, 0, 0], ["S", "2c", 0, 0.5, 0.25], ["O", "8g", 0.128, 0.266, 0.12]]}}, "measured": ["Measured at an unlisted temperature: a = 4.490 Å and c = 6.900 Å (Tschermaks Mineralogische und Petrographische Mitteilungen 5, 227, 1955; COD 1528540). The relaxed volume is 5.8% larger. In the measured cell, the relaxed fractional coordinates put every atom within 0.08 Å of its measured place."], "notes_on_the_results": {"notes": ["Relaxed BeSO₄: space group I-4, 6 atoms in the primitive cell, 12.26 Å³ per atom, 2.37 g/cm³", "Neighbours: Be has 4 O at 1.63 Å [BeO₄ tetrahedron]. S has 4 O at 1.48 Å. O has 1 S at 1.48 Å and 1 Be at 1.63 Å.", "Elemental S couldn't be calculated in AM05, so there is no formation energy.", "Elemental O couldn't be calculated in AM05, so there is no formation energy.", "Magnetism: no moments survive from a start with parallel spins.", "Band gap (AM05): 7.12 eV, indirect, from a point near k = (0.45, 0.28, 0) to Γ. The least direct gap is 7.21 eV, at Γ. Here k is in the reciprocal axes of the conventional cell."]}, "run_times": {"this_calculation": ["VASP, AM05 single point, 2 runs (6 atoms): 15 s (4×4×4 k-mesh, spin-polarised, light settings) and 18 s (300 k-points) on 16 vCPUs (AMD EPYC).", "The learned potential PET-OMat, finite-difference Hessian to precondition DFT's relaxation (6 atoms): 8 s on 4 vCPUs (AMD EPYC).", "VASP, AM05 relaxation (6 atoms, 4×4×4 k-mesh, 4 steps): 57 s on 16 vCPUs (AMD EPYC).", "VASP, AM05 single point with band energies (6 atoms, 5×5×5 k-mesh, bands at 179 k-points): 42 s on 16 vCPUs (AMD EPYC).", "Together these used 36 vCPU-minutes."]}}